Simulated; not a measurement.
{"formula": "AgIn3Se5", "space_group": "P1", "property": "band gap under pressure", "method": {"name": "r²SCAN+rVV10, from cells of slightly less and more volume with the shape and atoms relaxed, at 0 K", "program": "dft", "known_error": "In our tests of r²SCAN on nine mostly stiff crystals without moments, the gap's dE/d ln V was on average 1.0 eV from the measured one and its dE/dP 7 meV per GPa, though a soft crystal's error per GPa can be many times that."}, "notes": ["The remaining notes are on the crystal's structure and ground state.", "r²SCAN+rVV10 puts Cu's and Ag's filled d levels too high, so such a compound's gap is typically 0.6 to 1.1 eV too narrow, and can close."], "caution": "Some of these results are doubtful; see the notes after them.", "structure": {"cell": {"a": 5.833, "b": 7.163, "c": 7.208, "alpha": 80.8, "beta": 66.04, "gamma": 66.03}, "sites": [["Ag", "1a", 0, 0, 0], ["In", "1a", 0.3984, 0.7922, 0.3633], ["In", "1a", 0.5587, 0.1981, 0.5701], ["In", "1a", 0.7773, 0.5779, 0.789], ["Se", "1a", 0.1489, 0.3124, 0.9047], ["Se", "1a", 0.324, 0.6545, 0.0926], ["Se", "1a", 0.4916, 0.1216, 0.2652], ["Se", "1a", 0.7741, 0.4806, 0.4541], ["Se", "1a", 0.9285, 0.8963, 0.6819]], "relaxed_in": "r²SCAN+rVV10", "starting_structure": "a guess, made by putting other elements into another crystal's structure, and relaxing or resizing it with learned potentials"}, "values": {"gap_slope_with_pressure_meV_per_GPa": 2.7, "gap_slope_with_log_volume_eV": -0.1, "least_direct_gap_slope_with_log_volume_eV": -0.1, "hydrostatic_bulk_modulus_GPa": 35.1}, "ground_state": {"method": "r²SCAN+rVV10", "program": "dft", "energy_above_hull_meV_per_atom": 1, "band_gap_eV": 0.88, "magnetic_order": "none"}, "notes_on_the_results": {"notes": ["With 2% less and more volume (steps of 0.02 in ln V), and the shape and atoms relaxed, the pressure changes by +0.75 and −0.66 GPa, which is a bulk modulus of 35.1 GPa. Each 1% of volume changes a by 0.35%, b by 0.26% and c by 0.38%, and the angles too.", "The r²SCAN+rVV10 gap changes by +2 meV when squeezed and by −2 meV when stretched, so dE/d ln V is −0.10 eV and dE/dP is 2.7 meV per GPa.", "The gap stays direct, so the least direct gap has nearly the same slope.", "A slope of under 1 eV in the volume is within the method's error, so even its sign is unsure."]}, "run_times": {"this_property": ["r²SCAN+rVV10 relaxation in a fixed cell, 9 runs (9 atoms, 210 k-points): from 31 s (3 steps) to 89 s (5 steps) on 16 vCPUs (AMD EPYC), summing to 8.6 min.", "r²SCAN+rVV10 single point with band energies, 3 runs (9 atoms, 120 k-points, bands at 68 k-points): 18 s each on 16 vCPUs (AMD EPYC), summing to 54 s.", "Together these used 2.5 vCPU-hours."]}}